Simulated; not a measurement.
{"formula": "YAl7N8", "space_group": "Cm", "property": "vacancy", "of": {"defect": "Y vacancy", "charge": 0}, "method": {"name": "r²SCAN supercell, relaxed in a fixed cell", "program": "dft", "known_error": "In 25 pure metals the vacancy's energy was 0.3 eV from the measured one on average and up to 1.1 eV off, and five vacancies other than O's in compounds with a gap were 0.2 to 1.1 eV too low; no alloy or metallic compound was checked, and of magnetic compounds only two oxides, whose O vacancies were 0.3 and 0.9 eV too high."}, "notes": ["It is in a supercell of 96 atoms that repeats every 10.2 Å.", "In the compound the chemical potential of Y is at most its element's, and wherever it is lower, the vacancy costs less by as much.", "Only the neutral defect was calculated, though in a crystal with a gap a charged one may cost less.", "The remaining notes are on the crystal's structure and ground state.", "The gap in r²SCAN is typically 20 to 30% too narrow, by our tests."], "caution": "Some of these results are doubtful; see the notes after them.", "structure": {"cell": {"a": 10.182, "b": 6.377, "c": 7.505, "beta": 132.21}, "sites": [["Y", "2a", 0, 0, 0], ["Al", "2a", 0.0957, 0, 0.6747], ["Al", "2a", 0.5066, 0, 0.017], ["Al", "2a", 0.5782, 0, 0.6701], ["Al", "4b", 0.2526, 0.2555, 0.5069], ["Al", "4b", 0.3453, 0.2474, 0.1841], ["N", "2a", 0.219, 0, 0.0078], ["N", "2a", 0.285, 0, 0.6752], ["N", "2a", 0.7011, 0, 0.0124], ["N", "2a", 0.7467, 0, 0.6391], ["N", "4b", 0.0348, 0.2706, 0.1953], ["N", "4b", 0.4445, 0.2547, 0.5126]], "relaxed_in": "r²SCAN", "starting_structure": "an ordered model of a disordered alloy, made by putting other elements into a structure from the Materials Project or the Crystallography Open Database and relaxing it with the learned potential PET-OMat"}, "values": {"formation_energy_with_its_atom_put_in_its_element_eV": 7.46, "the_same_with_no_atom_moved_eV": 8.22, "element_as": "hcp Y (space group P6_3/mmc, ferromagnetic in r²SCAN, unlike the real metal; the moments lower that metal by about 40 meV per Y atom)", "change_of_net_moment_muB": 3.0}, "ground_state": {"method": "r²SCAN", "program": "dft", "energy_above_hull_meV_per_atom": 152, "magnetic_order": "none"}, "notes_on_the_results": {"notes": ["Relaxing moves the nearest atoms: 4 N by 0.11 Å inwards on average.", "The crystal's gap in r²SCAN is 3.78 eV, and the vacancy leaves 3.0 empty states in it, about 1.5 eV above the valence band. Its filled levels lie up to about 0.3 eV above the valence band.", "Many real oxides, nitrides and halides trap a hole on one or two anions beside a cation's vacancy, and a functional without exact exchange tends to spread it. So such a vacancy's empty levels may lie much deeper in the gap, and nothing here shows that it is a shallow acceptor.", "A learned potential (PET-OMat) gave DFT its first guess, and found no other low minimum by pushing the atoms around this vacancy. Four further starting structures for DFT had a new bond between two of the vacancy's anions. Those gave no clearly lower form. Also relaxed: the same site from a starting structure with bonded anions, 1.82 eV higher (its largest move is N's 1.08 Å, its shortest new contact is N–N at 1.39 Å and its highest filled level lies about 1.2 eV above the valence band); the same site from a starting structure with bonded anions, 2.28 eV higher (its largest move is N's 1.18 Å, its shortest new contact is N–N at 1.40 Å and its highest filled level lies about 1.1 eV above the valence band)."]}, "run_times": {"this_property": ["The learned potential PET-OMat, relaxations of a supercell with a vacancy (95 atoms, 1 defect position): 64 s on 16 vCPUs (Intel Xeon).", "r²SCAN relaxation in a fixed cell, 11 runs (6 k-points): from 26 s (96 atoms, 5 steps) to 66 s (95 atoms, 12 steps) on 16 vCPUs (AMD EPYC), summing to 8.3 min.", "r²SCAN single point, 15 runs (95 atoms, spin-polarised): from 23 s (6 k-points) to 69 s (3×3×3 k-mesh) on 16 vCPUs (AMD EPYC), summing to 8.5 min.", "r²SCAN single point, 2 runs (16 atoms): 7 s (36 k-points) and 15 s (162 k-points) on 4 vCPUs (AMD EPYC).", "Together these used 4.8 vCPU-hours.", "Its runs, timed or not, include those on the perfect crystal, but not any shared ones behind its element's energy."]}}